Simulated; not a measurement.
{"formula": "Pt7CuBi2Sb2", "space_group": "I4/mmm", "property": "Mössbauer parameters", "of": {"nucleus": "121Sb"}, "method": {"name": "r²SCAN", "program": "dft", "known_error": "In our tests its isomer shifts missed 16 measured ones by 0.5 mm/s on average, and its quadrupole couplings missed 83 measured ones of various elements, three of them Sb's, by 10% in the median."}, "notes": ["The parameters are for atoms at rest. Velocities are for the γ ray of 37.13 keV. The coupling is eQVzz, for the ground level's tabulated quadrupole moment Q of −543 mb (Stone, IAEA, INDC(NDS)-0833, 2021).", "The isomer shift is against InSb, from the density at the nucleus by a straight line that is fitted to the measured shifts of 16 sites. In our tests that line put InSb itself at +0.47 mm/s, and not at zero. How well it ranks similar crystals hasn't been tested.", "Spin–orbit coupling is left out, which can move the gradients at and beside Pt, Bi and Sb. In our tests it moved some heavy elements' by next to nothing, and Bi's in Bi₂Se₃ by over half."], "structure": {"cell": {"a": 3.964, "c": 31.495}, "sites": [["Pt", "2a", 0, 0, 0], ["Pt", "4e", 0, 0, 0.1986], ["Pt", "8g", 0, 0.5, 0.0612], ["Cu", "2b", 0, 0, 0.5], ["Bi", "4e", 0, 0, 0.2871], ["Sb", "4e", 0, 0, 0.1158]], "relaxed_in": "r²SCAN", "starting_structure": "a calculated one from the Alexandria database"}, "values": {"sites": {"Sb": {"isomer_shift_mm_per_s": 0.42, "quadrupole_coupling_mm_per_s": 7.65, "Vzz_1e21_V_per_m2": -17.4, "asymmetry": 0, "Vzz_axis": "along c (towards a neighbouring Pt)"}}}, "ground_state": {"method": "r²SCAN", "program": "dft", "energy_above_hull_meV_per_atom": 33, "magnetic_order": "none"}, "notes_on_the_results": {"notes": ["By Löwdin's projections, Sb's valence shell holds 1.69 s and 3.23 p electrons, of which the p orbital along the axis of Vzz holds 1.18 electrons, and the two across it 1.03 each on average. These counts move charge from anions to cations, so they compare only between sites with like neighbours, and to about 0.03 electron. In our tests an imbalance of under 0.2 electron followed the gradient poorly. In a few test crystals an s electron was worth about −19 mm/s of shift, and a p electron +1."]}, "run_times": {"this_property": ["r²SCAN single point with electric field gradients (12 atoms, 784 k-points): 13 s on 16 vCPUs (AMD EPYC).", "r²SCAN single point with electric field gradients (12 atoms, 400 k-points): 49 s on 4 vCPUs (Intel Xeon).", "r²SCAN single point (12 atoms, 400 k-points): 67 s on 4 vCPUs (Intel Xeon).", "Together these used 11 vCPU-minutes."]}}